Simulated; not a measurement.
{"formula": "KFe3(SO4)2(OH)6", "space_group": "R-3m", "property": "infrared spectrum", "method": {"name": "r²SCAN+U (U = 2.5 eV on Fe), from the harmonic vibrations at Γ and the Born charges, with those charges from Berry phases, and with the electronic permittivity in HSE06", "program": "dft", "known_error": "In our tests of r²SCAN on 200 measured infrared and Raman lines of 41 crystals, half of the frequencies were within 1.6% and nine in ten within 7%, soft ones worst, but no intensity was compared with a measurement; none of those tests was on a magnet."}, "notes": ["In our tests HSE06's electronic permittivity was 5% below the measured one in MnO, and 7 to 25% below PBEsol+U's in four oxides.", "By symmetry, the optical modes are 8A1g + 11Eg, seen in Raman spectra alone; 10A2u + 14Eu, seen in infrared spectra alone; and 4A1u + 3A2g, seen in neither.", "Only a few kinds of bond are examined in naming a mode's motion, so it may also stretch others.", "The magnetic order has less symmetry than the atoms, and the modes are averaged over its domains, so any splitting that it causes is left out.", "The lines are at their harmonic, transverse frequencies. Stability away from Γ wasn't calculated. Intensities are areas, averaged over directions and for a mole of the formula as it's written. A relative one has the largest as 100, and is null where symmetry forbids the line. Brackets give the direction of the field that is absorbed. Only the main shares of the kinetic energy are given.", "Harmonic stretches of bonds to H lie several per cent above the real ones.", "The remaining notes are on the crystal's structure and ground state.", "In our tests on oxides, the gap in r²SCAN with a U missed measured ones by 0.5 eV on average, and was about as often too wide as too narrow.", "r²SCAN+U can choose the wrong magnetic order, or give one to a crystal that really has none."], "caution": "Some of these results are doubtful; see the notes after them.", "structure": {"cell": {"a": 7.335, "c": 17.155}, "sites": [["K", "3a", 0, 0, 0], ["Fe", "9d", 0.5, 0, 0.5], ["H", "18h", 0.1366, 0.8634, 0.5552], ["S", "6c", 0, 0, 0.3092], ["O", "6c", 0, 0, 0.3947], ["O", "18h", 0.1103, 0.8897, 0.7199], ["O", "18h", 0.1273, 0.8727, 0.1356]], "relaxed_in": "r²SCAN+U (U = 2.5 eV on Fe)", "starting_structure": "a calculated one from the Materials Project"}, "values": {"infrared_active_lines": 24, "strongest_line_cm-1": 3557, "its_intensity_km_per_mol": 3932, "total_intensity_km_per_mol": 21616, "highest_polar_longitudinal_frequency_cm-1": 3614, "lines": [{"frequency_cm-1": 93, "symmetry": "Eu (⊥ c)", "relative_intensity": 1, "raman_active": false, "kinetic_energy": "K 64%, Fe 18%"}, {"frequency_cm-1": 109, "symmetry": "A1u", "relative_intensity": null, "raman_active": false, "kinetic_energy": "Fe 51%, O 47%"}, {"frequency_cm-1": 134, "symmetry": "A2g", "relative_intensity": null, "raman_active": false, "kinetic_energy": "O 100%", "motion": "turns SO₄ groups"}, {"frequency_cm-1": 136, "symmetry": "Eg", "relative_intensity": null, "raman_active": true, "kinetic_energy": "O 69%, S 31%", "motion": "shifts SO₄ groups"}, {"frequency_cm-1": 145, "symmetry": "Eu (⊥ c)", "relative_intensity": 0, "raman_active": false, "kinetic_energy": "Fe 46%, O 26%, K 25%"}, {"frequency_cm-1": 159, "symmetry": "Eu (⊥ c)", "relative_intensity": 5, "raman_active": false, "kinetic_energy": "O 61%, Fe 25%"}, {"frequency_cm-1": 174, "symmetry": "A2u (∥ c)", "relative_intensity": 2, "raman_active": false, "kinetic_energy": "K 83%"}, {"frequency_cm-1": 176, "symmetry": "A1u", "relative_intensity": null, "raman_active": false, "kinetic_energy": "O 64%, Fe 36%", "motion": "turns SO₄ groups"}, {"frequency_cm-1": 200, "symmetry": "Eu (⊥ c)", "relative_intensity": 8, "raman_active": false, "kinetic_energy": "Fe 67%, O 31%"}, {"frequency_cm-1": 205, "symmetry": "Eg", "relative_intensity": null, "raman_active": true, "kinetic_energy": "O 97%", "motion": "shifts OH groups"}, {"frequency_cm-1": 223, "symmetry": "Eg", "relative_intensity": null, "raman_active": true, "kinetic_energy": "O 99%", "motion": "turns SO₄ groups"}, {"frequency_cm-1": 224, "symmetry": "A1g", "relative_intensity": null, "raman_active": true, "kinetic_energy": "O 69%, S 30%", "motion": "shifts SO₄ groups"}, {"frequency_cm-1": 232, "symmetry": "Eu (⊥ c)", "relative_intensity": 22, "raman_active": false, "kinetic_energy": "O 79%, Fe 17%"}, {"frequency_cm-1": 243, "symmetry": "A2u (∥ c)", "relative_intensity": 4, "raman_active": false, "kinetic_energy": "O 80%", "motion": "shifts OH groups"}, {"frequency_cm-1": 247, "symmetry": "Eu (⊥ c)", "relative_intensity": 0, "raman_active": false, "kinetic_energy": "O 69%, Fe 30%"}, {"frequency_cm-1": 291, "symmetry": "A2u (∥ c)", "relative_intensity": 19, "raman_active": false, "kinetic_energy": "Fe 48%, O 40%"}, {"frequency_cm-1": 293, "symmetry": "A1g", "relative_intensity": null, "raman_active": true, "kinetic_energy": "O 94%", "motion": "shifts OH groups"}, {"frequency_cm-1": 327, "symmetry": "A2u (∥ c)", "relative_intensity": 2, "raman_active": false, "kinetic_energy": "Fe 71%, O 26%"}, {"frequency_cm-1": 349, "symmetry": "Eg", "relative_intensity": null, "raman_active": true, "kinetic_energy": "O 93%", "motion": "shifts OH groups"}, {"frequency_cm-1": 427, "symmetry": "A2g", "relative_intensity": null, "raman_active": false, "kinetic_energy": "O 94%", "motion": "shifts OH groups"}, {"frequency_cm-1": 427, "symmetry": "A1g", "relative_intensity": null, "raman_active": true, "kinetic_energy": "O 93%", "motion": "shifts OH groups"}, {"frequency_cm-1": 438, "symmetry": "A2u (∥ c)", "relative_intensity": 0, "raman_active": false, "kinetic_energy": "O 57%, Fe 33%", "motion": "shifts OH groups"}, {"frequency_cm-1": 442, "symmetry": "Eu (⊥ c)", "relative_intensity": 5, "raman_active": false, "kinetic_energy": "O 76%, Fe 21%"}, {"frequency_cm-1": 446, "symmetry": "Eg", "relative_intensity": null, "raman_active": true, "kinetic_energy": "O 96%", "motion": "bends SO₄ groups"}, {"frequency_cm-1": 463, "symmetry": "Eu (⊥ c)", "relative_intensity": 38, "raman_active": false, "kinetic_energy": "O 74%, Fe 23%", "motion": "stretches Fe–O"}, {"frequency_cm-1": 496, "symmetry": "Eu (⊥ c)", "relative_intensity": 40, "raman_active": false, "kinetic_energy": "O 79%, Fe 15%", "motion": "shifts OH groups"}, {"frequency_cm-1": 509, "symmetry": "A1u", "relative_intensity": null, "raman_active": false, "kinetic_energy": "O 80%", "motion": "shifts OH groups"}, {"frequency_cm-1": 555, "symmetry": "Eg", "relative_intensity": null, "raman_active": true, "kinetic_energy": "O 69%, H 29%", "motion": "stretches Fe–O"}, {"frequency_cm-1": 575, "symmetry": "A2u (∥ c)", "relative_intensity": 35, "raman_active": false, "kinetic_energy": "H 83%", "motion": "turns OH groups"}, {"frequency_cm-1": 576, "symmetry": "Eg", "relative_intensity": null, "raman_active": true, "kinetic_energy": "H 52%, O 44%", "motion": "stretches Fe–O"}, {"frequency_cm-1": 604, "symmetry": "Eu (⊥ c)", "relative_intensity": 0, "raman_active": false, "kinetic_energy": "O 59%, S 20%, H 18%", "motion": "bends SO₄ groups"}, {"frequency_cm-1": 613, "symmetry": "A1g", "relative_intensity": null, "raman_active": true, "kinetic_energy": "O 81%, S 18%", "motion": "bends SO₄ groups"}, {"frequency_cm-1": 617, "symmetry": "A2u (∥ c)", "relative_intensity": 0, "raman_active": false, "kinetic_energy": "O 73%, S 17%", "motion": "bends SO₄ groups"}, {"frequency_cm-1": 637, "symmetry": "Eg", "relative_intensity": null, "raman_active": true, "kinetic_energy": "O 61%, H 20%, S 19%", "motion": "bends SO₄ groups"}, {"frequency_cm-1": 675, "symmetry": "Eu (⊥ c)", "relative_intensity": 9, "raman_active": false, "kinetic_energy": "H 76%, O 20%", "motion": "turns OH groups"}, {"frequency_cm-1": 786, "symmetry": "A1g", "relative_intensity": null, "raman_active": true, "kinetic_energy": "H 96%", "motion": "turns OH groups"}, {"frequency_cm-1": 968, "symmetry": "A2g", "relative_intensity": null, "raman_active": false, "kinetic_energy": "H 94%", "motion": "turns OH groups"}, {"frequency_cm-1": 993, "symmetry": "A2u (∥ c)", "relative_intensity": 4, "raman_active": false, "kinetic_energy": "O 99%", "motion": "stretches S–O symmetrically"}, {"frequency_cm-1": 995, "symmetry": "A1g", "relative_intensity": null, "raman_active": true, "kinetic_energy": "O 99%", "motion": "stretches S–O symmetrically"}, {"frequency_cm-1": 1008, "symmetry": "Eu (⊥ c)", "relative_intensity": 88, "raman_active": false, "kinetic_energy": "H 73%, O 17%", "motion": "turns OH groups"}, {"frequency_cm-1": 1014, "symmetry": "A1u", "relative_intensity": null, "raman_active": false, "kinetic_energy": "H 90%", "motion": "turns OH groups"}, {"frequency_cm-1": 1019, "symmetry": "Eg", "relative_intensity": null, "raman_active": true, "kinetic_energy": "H 76%, O 16%", "motion": "turns OH groups"}, {"frequency_cm-1": 1078, "symmetry": "Eu (⊥ c)", "relative_intensity": 43, "raman_active": false, "kinetic_energy": "O 46%, S 34%, H 20%", "motion": "stretches S–O antisymmetrically"}, {"frequency_cm-1": 1099, "symmetry": "Eg", "relative_intensity": null, "raman_active": true, "kinetic_energy": "O 49%, S 34%, H 17%", "motion": "stretches S–O antisymmetrically"}, {"frequency_cm-1": 1144, "symmetry": "A1g", "relative_intensity": null, "raman_active": true, "kinetic_energy": "O 55%, S 45%", "motion": "stretches S–O antisymmetrically"}, {"frequency_cm-1": 1148, "symmetry": "A2u (∥ c)", "relative_intensity": 59, "raman_active": false, "kinetic_energy": "O 54%, S 46%", "motion": "stretches S–O antisymmetrically"}, {"frequency_cm-1": 3557, "symmetry": "Eu (⊥ c)", "relative_intensity": 100, "raman_active": false, "kinetic_energy": "H 94%", "motion": "stretches O–H"}, {"frequency_cm-1": 3558, "symmetry": "Eg", "relative_intensity": null, "raman_active": true, "kinetic_energy": "H 94%", "motion": "stretches O–H"}, {"frequency_cm-1": 3590, "symmetry": "A2u (∥ c)", "relative_intensity": 64, "raman_active": false, "kinetic_energy": "H 94%", "motion": "stretches O–H"}, {"frequency_cm-1": 3598, "symmetry": "A1g", "relative_intensity": null, "raman_active": true, "kinetic_energy": "H 94%", "motion": "stretches O–H"}]}, "ground_state": {"method": "r²SCAN+U", "program": "dft", "energy_above_hull_meV_per_atom": 0, "magnetic_order": "ferrimagnetic", "kind_of_order_is_decided_in_this_method": false}, "notes_on_the_results": {"notes": ["The second strongest line, at 1008 cm⁻¹, is 88% as strong as the strongest, so a small error could make them change places.", "The Born charges, as means over directions and each element's atoms, are 1.24 for K, 3.71 for Fe, 0.56 for H, 3.96 for S and −1.69 for O. A line's dipole needn't follow from the mean Born charges, since their principal values run from 3.01 to 4.44 for Fe, from 0.31 to 1.02 for H and from −2.89 to −0.90 for O.", "The remaining notes are on the crystal's structure and ground state.", "Learned potentials relaxed some other structures of this formula and put them higher, and DFT didn't calculate them, so one may still be lower.", "The magnetic order is undecided, since the lowest states are too close to rank with confidence.", "The gap depends on the order: in r²SCAN+U and on the same k-points, another state, with opposed spins and no net moment, has a gap that is 0.34 eV wider.", "A non-collinear magnetic order, of which none was calculated, is likely to be lower.", "In its magnetic order, a distortion shifts atoms by up to 0.01 Å, which is averaged out in the structure that is given."]}, "run_times": {"this_property": ["r²SCAN+U finite-difference Γ-point phonons with their ground state (26 atoms, 60 k-points, spin-polarised): 9.4 min on 16 vCPUs (AMD EPYC).", "r²SCAN+U single point with Berry-phase polarisation, 46 runs (26 atoms, 4×4×4 k-mesh, spin-polarised): 8 to 29 s each on 16 vCPUs (AMD EPYC), summing to 14 min.", "HSE06 single point (26 atoms, 16 k-points, spin-polarised): 27 s on 16 vCPUs (AMD EPYC).", "HSE06 DFPT permittivity and Born charges with their ground state (26 atoms, 16 k-points, further k-points of its own for the field's response, spin-polarised): 3.4 min on 32 vCPUs (AMD EPYC).", "Together these used 8.2 vCPU-hours."]}}